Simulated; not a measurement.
{"formula": "YHf2N3", "space_group": "P-3m1", "property": "electric field gradients and quadrupole couplings", "method": {"name": "r²SCAN", "program": "dft", "known_error": "In our tests on 74 crystals, 83 quadrupole couplings of various elements lay typically 10% from the measured ones, and within 25% four times in five, though small ones can be far off."}, "notes": ["The gradients are for atoms at rest. Vzz is the tensor's principal value of largest size. A coupling is the size of eQVzz/h, for the isotope's tabulated quadrupole moment Q (Stone, IAEA, INDC(NDS)-0833, 2021). A site's number counts its element's sites in the structure's order.", "Spin–orbit coupling is left out, which can move the gradients at and beside Hf. In our tests it moved some heavy elements' by next to nothing, and Bi's in Bi₂Se₃ by over half."], "caution": "Some of these results are doubtful; see the notes after them.", "structure": {"cell": {"a": 3.262, "c": 8.09}, "sites": [["Y", "1a", 0, 0, 0], ["Hf", "2d", "1/3", "2/3", 0.3379], ["N", "1b", 0, 0, 0.5], ["N", "2d", "1/3", "2/3", 0.8121]], "relaxed_in": "r²SCAN", "starting_structure": "a calculated one from the Open Quantum Materials Database"}, "values": {"sites": {"Y": {"Vzz_1e21_V_per_m2": -4.23, "asymmetry": 0.0}, "Hf": {"Vzz_1e21_V_per_m2": 2.38, "asymmetry": 0.0, "isotope": "177Hf", "quadrupole_coupling_size_MHz": 194, "highest_NQR_line_MHz": 41.6}, "N1": {"Vzz_1e21_V_per_m2": -0.56, "asymmetry": 0.0, "Vzz_axis": "along c", "isotope": "14N", "quadrupole_coupling_size_MHz": 0.278, "highest_NQR_line_MHz": 0.208}, "N2": {"Vzz_1e21_V_per_m2": 0.05, "asymmetry": 0.0, "Vzz_axis": "along c", "isotope": "14N", "quadrupole_coupling_size_MHz": 0.027, "highest_NQR_line_MHz": 0.02}}}, "ground_state": {"method": "r²SCAN", "program": "dft", "energy_above_hull_meV_per_atom": 16, "magnetic_order": "none"}, "notes_on_the_results": {"notes": ["By Löwdin's projections, N1's p orbital along the axis of Vzz holds 1.44 electrons, and the two across it 1.42 each on average; N2's p orbital along the axis of Vzz holds 1.42 electrons, and the two across it 1.42 each on average. These counts move charge from anions to cations, so they compare only between sites with like neighbours, and to about 0.03 electron. In our tests an imbalance of under 0.2 electron followed the gradient poorly.", "At Y and Hf, a coarser mesh of k-points may change the gradient by up to a quarter, or by 0.04 × 10²¹ V/m² where it is small."]}, "run_times": {"this_property": ["r²SCAN single point with electric field gradients (6 atoms, 6,250 k-points): 10 s on 16 vCPUs (AMD EPYC).", "r²SCAN single point with electric field gradients (6 atoms, 2,904 k-points): 14 s on 4 vCPUs (AMD EPYC).", "r²SCAN single point (6 atoms, 1,125 k-points): 10 s on 4 vCPUs (AMD EPYC).", "Together these used 4.3 vCPU-minutes."]}}